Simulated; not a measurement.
{"formula": "YGa3", "space_group": "R-3m", "property": "Bader charges", "method": {"name": "r²SCAN, with Bader's analysis of the density", "program": "our DFT code", "known_error": "In our tests on over 100 crystals, our DFT code's and VASP's mean charges of an element differed by 0.01 e in the median, and by about 0.3 e at most, in perchlorates, where our DFT code's match a calculation with all the electrons."}, "notes": ["Sites are numbered by element in the order of the structure's list, and are given only where an element's atoms differ by 0.05 e or more.", "A Bader charge is not an oxidation state: in a salt it's usually smaller, and in an alloy it also counts how the atoms share the space.", "Our own script averages the atoms' charges, and gives any maximum of the density on a bond between two like atoms of a non-metal or metalloid to those atoms.", "Electrons between the atoms, as in an electride, count as an atom's unless the density has a maximum there."], "caution": "The crystal's structure or ground state is in some doubt; see the notes after the results.", "values": {"mean_charges_e": {"Y": 1.56, "Ga": -0.52}, "charges_of_unlike_sites_e": {"Ga1": -0.48, "Ga2": -0.54}, "mean_basin_volumes_Å3": {"Y": 15.9, "Ga": 20.2}}, "structure": {"cell": {"a": 6.238, "c": 20.433}, "sites": [["Y", "3a", 0, 0, 0], ["Y", "6c", 0, 0, 0.2146], ["Ga", "9e", 0.5, 0, 0], ["Ga", "18h", 0.1413, 0.8587, 0.5579]], "relaxed_in": "r²SCAN", "starting_structure": "a calculated one from the Alexandria database"}, "ground_state": {"method": "r²SCAN", "program": "our DFT code", "energy_above_hull_meV_per_atom": 18, "magnetic_order": "none"}, "notes_on_the_results": {"notes": ["The remaining notes are on the crystal's structure and ground state.", "Another structure of this formula, one from the Materials Project in space group P6_3/mmc, lies 10 meV per atom below the crystal."]}, "run_times": {"this_property": ["Our DFT code, r²SCAN single point with Bader charges (12 atoms, 448 k-points): 38 s on 4 vCPUs (Intel Xeon)."]}}